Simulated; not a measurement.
{"formula": "Na2Pd(NO2)4", "space_group": "Pna2_1", "property": "electric field gradients and quadrupole couplings", "method": {"name": "r²SCAN", "program": "dft", "known_error": "In our tests on 74 crystals, 83 quadrupole couplings of various elements lay typically 10% from the measured ones, and within 25% four times in five, though small ones can be far off."}, "notes": ["The gradients are for atoms at rest. Vzz is the tensor's principal value of largest size. A coupling is the size of eQVzz/h, for the isotope's tabulated quadrupole moment Q (Stone, IAEA, INDC(NDS)-0833, 2021). A site's number counts its element's sites in the structure's order.", "The remaining notes are on the crystal's structure and ground state.", "In our tests on compounds of Rh, Ir, Pd, Pt or Au with oxygen or a halogen, the gap in r²SCAN was typically 30 to 50% narrower than HSE06's, which may itself be too wide."], "caution": "Some of these results are doubtful; see the notes after them.", "structure": {"cell": {"a": 15.305, "b": 4.569, "c": 11.223}, "sites": [["Na", "4a", 0.0849, 0.2259, 0], ["Na", "4a", 0.1668, 0.7316, 0.3489], ["Pd", "4a", 0.1243, 0.5002, 0.6741], ["N", "4a", 0.0018, 0.4181, 0.7342], ["N", "4a", 0.1021, 0.217, 0.5355], ["N", "4a", 0.1472, 0.7784, 0.814], ["N", "4a", 0.2466, 0.5902, 0.6155], ["O", "4a", 0.0085, 0.7186, 0.3285], ["O", "4a", 0.0561, 0.0001, 0.5551], ["O", "4a", 0.0629, 0.5046, 0.177], ["O", "4a", 0.1155, 0.7348, 0.914], ["O", "4a", 0.1375, 0.2478, 0.4369], ["O", "4a", 0.1904, 1.0021, 0.7949], ["O", "4a", 0.1885, 0.0057, 0.1708], ["O", "4a", 0.2436, 0.2437, 0.0256]], "relaxed_in": "r²SCAN", "starting_structure": "a measured one from the Crystallography Open Database"}, "values": {"sites": {"Na1": {"Vzz_1e21_V_per_m2": -0.45, "asymmetry": 0.99, "isotope": "23Na", "quadrupole_coupling_size_MHz": 1.13, "highest_NQR_line_MHz": 0.653}, "Na2": {"Vzz_1e21_V_per_m2": -0.63, "asymmetry": 0.85, "Vzz_axis": "at 34° to its shortest bond (to O)", "isotope": "23Na", "quadrupole_coupling_size_MHz": 1.58, "highest_NQR_line_MHz": 0.881}, "Pd": {"Vzz_1e21_V_per_m2": null}, "N1": {"Vzz_1e21_V_per_m2": -7.55, "asymmetry": 0.25, "isotope": "14N", "quadrupole_coupling_size_MHz": 3.73, "highest_NQR_line_MHz": 3.03}, "N2": {"Vzz_1e21_V_per_m2": -7.28, "asymmetry": 0.19, "isotope": "14N", "quadrupole_coupling_size_MHz": 3.6, "highest_NQR_line_MHz": 2.87}, "N3": {"Vzz_1e21_V_per_m2": -7.31, "asymmetry": 0.2, "isotope": "14N", "quadrupole_coupling_size_MHz": 3.61, "highest_NQR_line_MHz": 2.89}, "N4": {"Vzz_1e21_V_per_m2": -7.48, "asymmetry": 0.23, "isotope": "14N", "quadrupole_coupling_size_MHz": 3.7, "highest_NQR_line_MHz": 2.98}, "O1": {"Vzz_1e21_V_per_m2": -19.5, "asymmetry": 0.71, "isotope": "17O", "quadrupole_coupling_size_MHz": 12.1, "highest_NQR_line_MHz": 3.35}, "O2": {"Vzz_1e21_V_per_m2": -21.2, "asymmetry": 0.58, "isotope": "17O", "quadrupole_coupling_size_MHz": 13.1, "highest_NQR_line_MHz": 3.72}, "O3": {"Vzz_1e21_V_per_m2": -20.0, "asymmetry": 0.64, "isotope": "17O", "quadrupole_coupling_size_MHz": 12.4, "highest_NQR_line_MHz": 3.47}, "O4": {"Vzz_1e21_V_per_m2": -20.1, "asymmetry": 0.67, "isotope": "17O", "quadrupole_coupling_size_MHz": 12.4, "highest_NQR_line_MHz": 3.47}, "O5": {"Vzz_1e21_V_per_m2": -20.0, "asymmetry": 0.68, "isotope": "17O", "quadrupole_coupling_size_MHz": 12.4, "highest_NQR_line_MHz": 3.46}, "O6": {"Vzz_1e21_V_per_m2": -21.0, "asymmetry": 0.6, "isotope": "17O", "quadrupole_coupling_size_MHz": 13.0, "highest_NQR_line_MHz": 3.68}, "O7": {"Vzz_1e21_V_per_m2": -19.9, "asymmetry": 0.65, "isotope": "17O", "quadrupole_coupling_size_MHz": 12.3, "highest_NQR_line_MHz": 3.46}, "O8": {"Vzz_1e21_V_per_m2": -19.5, "asymmetry": 0.71, "isotope": "17O", "quadrupole_coupling_size_MHz": 12.1, "highest_NQR_line_MHz": 3.36}}}, "ground_state": {"method": "r²SCAN", "program": "dft", "energy_above_hull_meV_per_atom": 88, "magnetic_order": "none"}, "notes_on_the_results": {"notes": ["In 10²¹ V/m², Vzz comes out as −7.06 (asymmetry 0.11) at Pd. That isn't given as a value, since it's what is left of large parts that cancel, on which our codes have disagreed.", "Where the asymmetry is near 1, Vzz's sign and axis say little."]}, "run_times": {"this_property": ["r²SCAN single point with electric field gradients (60 atoms, 60 k-points): 32 s on 16 vCPUs (AMD EPYC)."]}}